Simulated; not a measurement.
{"formula": "Ba5Ga5Sn", "space_group": "P-6m2", "property": "surface energy and work function", "of": {"face": "(0 0 0 1)", "terminations": ["half a plane of Ba, with BaGa at 1.39 Å beneath it as cut", "half a plane of Ba, with BaSn at 2.23 Å beneath it as cut"]}, "method": {"name": "r²SCAN on a slab", "program": "dft", "known_error": "In our r²SCAN tests, work functions were 0.2 eV too low on average and up to 0.7 (37 faces of 16 crystals), and five elements' mean surface energies within 21% of measurement; compounds' are untested."}, "notes": ["The surface stress is rough: in our test on one face of a metal, it went from 0.8 to 1.9 N/m with the mesh and the thickness.", "The cut leaves half of one plane on each side, and a face that ends in a whole plane can have very different values.", "The slab's two sides differ, so its energy and stress are their means, and any pair of numbers is in the order of the terminations.", "The slab is bare and stoichiometric. A learned potential (PET-OMat) chose its cut and starting positions, from which r²SCAN relaxed it, with its middle held. A reconstruction may have been missed, and no other thickness was tried.", "The values leave out spin–orbit coupling."], "values": {"mean_surface_energy_J_per_m2": 0.53, "work_function_eV": [2.25, 2.0], "mean_tensile_surface_stress_averaged_over_directions_N_per_m": 0.7, "outer_atoms_move_out_from_slab_middle_A": [{"Ba": -0.23}, {"Ba": -0.47}]}, "structure": {"cell": {"a": 6.06, "c": 10.848}, "sites": [["Ba", "1a", 0, 0, 0], ["Ba", "2h", "1/3", "2/3", 0.3316], ["Ba", "2i", "2/3", "1/3", 0.2055], ["Ga", "2g", 0, 0, 0.3352], ["Ga", "3k", 0.8133, 0.1867, 0.5], ["Sn", "1c", "1/3", "2/3", 0]], "relaxed_in": "r²SCAN", "starting_structure": "a calculated one from the Materials Project", "slab": {"atoms": 22, "thickness_A": 10.8, "surface_cell": {"a": 6.06, "b": 10.5, "gamma": 90.0}}}, "ground_state": {"method": "r²SCAN", "program": "dft", "energy_above_hull_meV_per_atom": 10, "magnetic_order": "none"}, "notes_on_the_results": {"notes": ["The cut breaks 12.6 Ba–Ga (3.55 to 3.77 Å), 11.0 Ba–Ba (3.76 to 4.46 Å) and 7.9 Ba–Sn (3.60 to 4.15 Å) bonds per nm², for the two new faces together.", "Another cut of this face gives 0.54 J/m², as the mean of its two sides."]}, "run_times": {"this_property": ["The learned potential PET-OMat, first guess at the structure, which DFT may not use (11 atoms): 8 s on 4 vCPUs (Intel Xeon).", "The learned potential PET-OMat, screening and relaxations of candidate slabs, 3 runs (at most 112 atoms): from 95 s (1 face) to 6.7 min (12 faces) on 16 vCPUs (AMD EPYC), summing to 9.9 min.", "r²SCAN relaxation in a fixed cell, 6 runs (cell with vacuum): from 13 s (11 atoms, 36 k-points, 4 steps) to 5.5 min (66 atoms, 9 k-points, 8 steps) on 16 vCPUs (AMD EPYC), summing to 10 min.", "r²SCAN single point, 3 runs (11 atoms): from 34 s (81 k-points, cell with vacuum) to 2.3 min (585 k-points) on 4 vCPUs (AMD EPYC), summing to 3.5 min.", "r²SCAN single point, 8 runs: from 33 s (22 atoms, 45 k-points, cell with vacuum) to 4.7 min (66 atoms, 25 k-points, cell with vacuum) on 16 vCPUs (AMD EPYC), summing to 13 min.", "Together these used 9.0 vCPU-hours.", "These runs were for 6 cuts of its faces together."]}}